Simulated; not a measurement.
{"fragment": "CHNH", "formula": "CH2N", "face": "NiSi(010)", "about": "Part of a network of reactions for the thermal atomic layer deposition of NiSi on itself. The slab was cut from the crystal at rev-vdW-DF2's lattice (a = 5.156, b = 3.364, c = 5.600 Å), and is 6.7 Å thick, with its lowest 40% of atoms held and Ni and Si outermost. In rev-vdW-DF2 its surface energy is 16% above that of the lowest face that was tried, (111), at chemical potentials midway between those of the film's equilibria with its two neighbouring solids. In rev-vdW-DF2's tests of this slab with Cl, CO and an adatom, a finer k-mesh than the energies' moved an energy of adsorption by up to 0.01 eV (0.9%), a wider cell (where the site was the same) by 0.05 eV (3.9%), and more held layers by 0.03 eV (2.3%), where the percentages are of those energies' mean size. Large adsorbates in the wide cell also shift the top atoms sideways, by up to 0.5 Å, which those tests don't cover. ", "method": "Plane-wave PAW DFT. rev-vdW-DF2 made the structures and vibrations, from starts that learned potentials proposed, and r²SCAN+rVV10, optB88-vdW and RPBE are single points on those structures. optB88-vdW is close kin to rev-vdW-DF2, so their agreement shows little, and RPBE has no dispersion, so it binds large fragments too weakly. A star marks what is adsorbed. Each fragment is alone in its cell on a clean face, where a film that grows is crowded and rough. Energies are electronic, with no zero-point energy unless they say so. The slab is Ni40Si40, with its lowest 32 atoms held, in a cell of 1.16 nm² by 22.5 Å, with a dipole correction. Its k-mesh is 2×2 shifted for structures and 3×3 shifted for energies, which are extrapolated from a Gaussian smearing of 0.2 eV. Each energy had a search for lower electronic states. rev-vdW-DF2's also tested for a magnet, and the other methods have spin only where it found one. Free molecules and solids were relaxed in rev-vdW-DF2 too, in cells and meshes of their own, and each method has one cutoff for them and the slab. Atoms count as bonded within 1.22 times the sum of their covalent radii plus 0.1 Å, and hollows of different stacking aren't told apart. Wavenumbers are with the slab held still, so by the reduced mass the stretch of a bond to one of its atoms is too low, by up to about half where that atom is much the lighter.", "search": "The learned potential PET-MAD relaxed 40 starts, which were made by docking it at random sites. It then tried 16 changes to the lowest. Another learned potential relaxed 96 more starts. DFT relaxed 4 of the proposed structures.", "known_errors": ["Against 9 binding energies of H, O and small molecules on Ru, Rh and Ir, derived from measurements, the mean absolute error was 0.33 eV (29% of the mean size) in rev-vdW-DF2, 0.49 (43%) in r²SCAN+rVV10, 0.33 (29%) in optB88-vdW and 0.29 (25%) in RPBE. In rev-vdW-DF2, all of them were too strong. RPBE's error is mostly that of NH₃ and two alkanes, which it binds too weakly or not at all. In rev-vdW-DF2, 7 differences between them of over 0.2 eV (0.61 on average) were 25% off, and 100% had the right sign. So rev-vdW-DF2 missed our pass mark (0.2 eV and 25%, with differences under 50% off and 85% right in sign). Trends between faces are barely tested. No measured case had a halogen, a precursor or a large ligand, or was on Mo or a compound.", "A random 75 early fragments were searched again, about three times as hard and from another seed. In rev-vdW-DF2 that found a state over 0.1 eV lower (3% of a mean formation energy) in 6 of them, by at most 0.8 eV. The larger ones among them had had about 50 to 65 starts on PET-MAD, where later ones have 112."], "first_starts_that_became_something_else_on_PET-MAD": {"CNH* + H*": 1}, "formation_energy_eV": {"reaction": "CH4(g) + NH3(g) → CHNH* + 2.5 H2(g)", "rev-vdW-DF2": 0.7, "r²SCAN+rVV10": 0.71, "optB88-vdW": 0.67, "RPBE": 1.45, "range": "0.78 eV, 88% of their mean size (0.04 eV without RPBE)", "signs": "agree"}, "in_rev-vdW-DF2": {"bonded": "C to 1 Ni and 1 Si; N to 1 Si", "bonds_to_the_slab_Å": {"C1–Si(s)": [1.87], "C1–Ni(s)": [2.2], "N3–Si(s)": [1.77]}, "own_bonds_Å": {"C1–H2": 1.1, "C1–N3": 1.38, "N3–H4": 1.02}, "bader_charge_e": -1.31, "bader_charges_e": {"C1": -0.32, "H2": 0.05, "N3": -1.43, "H4": 0.39}, "work_function_eV": {"clean": 5.01, "with_it": 4.54}, "d_band_centre_of_the_bonded_atoms_when_clean_eV": -1.77, "largest_move_of_a_slab_atom_Å": 0.12, "poses_and_their_eV_above_it_on_the_structures_mesh": [["C to 1 Ni and 1 Si; N to 1 Si", 0.0], ["C to 1 Si; N to 1 Si", 0.03], ["C to 1 Ni and 1 Si; N to 1 Ni and 1 Si", 0.38]], "structure_Å": "C1 0.00 0.00 1.42; H2 0.49 -0.18 2.39; N3 -1.05 0.89 1.45; H4 -1.35 1.21 2.37; Si(s) 0.16 -1.25 0.04; Ni(s) 1.59 0.51 -0.02; Si(s) -1.96 1.36 0.00"}, "run_times": ["a search for a fragment's poses with the learned potential PET-MAD (84 atoms): 154 s on 16 vCPUs (AMD EPYC).", "relaxations with a learned potential, and not DFT (84 atoms): 22 s on one shared H100.", "rev-vdW-DF2 relaxation of a slab, 5 runs (80 to 84 atoms): 40 to 239 s each on 16 vCPUs (AMD EPYC, Intel Xeon).", "rev-vdW-DF2 single point on a slab, with a search for lower electronic states, 4 runs (80 to 84 atoms): 25 to 858 s each on 16 vCPUs (AMD EPYC, Intel Xeon).", "r²SCAN+rVV10 single point on a slab, with a search for lower electronic states, 2 runs (80 to 84 atoms): 159 to 243 s each on 16 vCPUs (AMD EPYC, Intel Xeon).", "optB88-vdW single point on a slab, with a search for lower electronic states, 2 runs (80 to 84 atoms): 48 to 94 s each on 16 vCPUs (Intel Xeon).", "RPBE single point on a slab, with a search for lower electronic states, 2 runs (80 to 84 atoms): 28 to 63 s each on 16 vCPUs (AMD EPYC, Intel Xeon).", "rev-vdW-DF2 force constants of an adsorbate by finite differences in the DFT code (84 atoms): 378 s on 16 vCPUs (AMD EPYC)."]}